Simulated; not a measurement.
{"formula": "MoRh3Pt12", "space_group": "P4/mmm", "property": "relaxed structure and formation energy", "method": {"name": "r²SCAN", "program": "dft", "known_error": "On alloys and other crystals with few anions or none in our tests, it missed measured formation enthalpies by 0.05 eV per atom and volumes by 1.5% on average. Its competing phases and elements may have used any of our builds. Put on one zero, their energies agreed within 0.13 meV per atom in nine of ten, but about one magnetic run in fifty ended in another state."}, "notes": ["A learned potential took the relaxation's first steps, and DFT finished it. No distortion of lower symmetry was looked for, except any that an order of spins or orbitals brings, so the crystal may be unstable against one.", "The values with spin–orbit coupling rest on a further run, with no atom moved and the spins started along c. All the others leave it out.", "The hull is built from a list of measured and predicted phases of these elements, in the same method. Most of those were relaxed by a learned potential and then loosely by DFT, which in a few left the potential's cell as it was.", "In our tests the cohesive energies of 22 transition metals missed by 0.4 eV per atom on average, and a compound carries its elements' errors in proportion.", "The states at the Fermi level are averaged over about 0.1 eV.", "A label such as Rh1 counts that element's sites, in the structure's order.", "The formation energy is relative to bcc Mo, fcc Rh and fcc Pt.", "Our list of phases has no other structure of this formula, so none was compared.", "The magnetic orders were compared without spin–orbit coupling, which is strong on Rh, and can change which is lowest."], "caution": "Some of these results are doubtful; see the notes after them.", "structure": {"cell": {"a": 3.918, "c": 15.645}, "sites": [["Mo", "1a", 0, 0, 0], ["Rh", "1b", 0, 0, 0.5], ["Rh", "2g", 0, 0, 0.2534], ["Pt", "1c", 0.5, 0.5, 0], ["Pt", "1d", 0.5, 0.5, 0.5], ["Pt", "2h", 0.5, 0.5, 0.2496], ["Pt", "4i", 0, 0.5, 0.1229], ["Pt", "4i", 0, 0.5, 0.3757]], "relaxed_in": "r²SCAN", "before_relaxation": {"source": "a calculated one from the Alexandria database", "space_group": "P4/mmm", "cell": {"a": 3.943, "c": 15.81}, "sites": [["Mo", "1a", 0, 0, 0], ["Rh", "1b", 0, 0, 0.5], ["Rh", "2g", 0, 0, 0.2532], ["Pt", "1c", 0.5, 0.5, 0], ["Pt", "1d", 0.5, 0.5, 0.5], ["Pt", "2h", 0.5, 0.5, 0.2493], ["Pt", "4i", 0, 0.5, 0.1225], ["Pt", "4i", 0, 0.5, 0.3756]]}}, "values": {"formation_energy_eV_per_atom": -0.076, "energy_above_hull_meV_per_atom": 56, "cohesive_energy_eV_per_atom": 5.71, "band_gap_eV": 0.0, "states_at_fermi_level_per_eV_per_atom": 1.37, "unenhanced_sommerfeld_coefficient_mJ_per_K2_per_mol_of_atoms": 3.24, "density_g_per_cm3": 18.99, "volume_Å3_per_atom": 15.01, "magnetic_order": "ferrimagnetic", "kind_of_order_is_decided_in_this_method": false, "net_moment_μB_per_formula_unit": 3.06, "formation_energy_with_spin_orbit_eV_per_atom": -0.076, "band_gap_with_spin_orbit_eV": 0.0, "dimensions_of_bonding": 3, "is_polar": false, "nearest_neighbours_Å": {"Rh–Pt": 2.74, "Mo–Pt": 2.75, "Pt–Pt": 2.75}, "neighbours": {"Mo": "12 Pt (8 at 2.75 and 4 at 2.77 Å) [cuboctahedron]", "Rh1 and Rh2": "12 Pt at 2.74 to 2.83 Å [cuboctahedron]", "Pt1": "8 Pt at 2.75 Å and 4 Mo at 2.77 Å [cuboctahedron]", "Pt2, Pt3 and Pt5": "8 Pt at 2.76 to 2.79 Å and 4 Rh at 2.74 to 2.77 Å [cuboctahedron]", "Pt4": "2 Mo at 2.75 Å, 8 Pt (2 at 2.75, 4 at 2.77 and 2 at 2.79 Å) and 2 Rh at 2.83 Å [cuboctahedron]"}, "shortest_distances_of_other_pairs_Å": {"Rh–Rh": 3.86, "Mo–Mo": 3.92, "Mo–Rh": 3.97}, "lowest_mixture_of_other_formulas": [{"formula": "MoRh2Pt6", "space_group": "P4_2/mnm", "share_of_atoms": 0.45, "formation_energy_eV_per_atom": -0.221, "structure_is_by_analogy": true}, {"formula": "RhPt3", "space_group": "I4/mmm", "share_of_atoms": 0.35, "formation_energy_eV_per_atom": -0.025, "structure_is_from": "the Materials Project"}, {"formula": "MoPt15", "space_group": "P4/mmm", "share_of_atoms": 0.2, "formation_energy_eV_per_atom": -0.121, "structure_is_from": "our own calculations"}], "energy_above_that_mixture_meV_per_atom": 56}, "notes_on_the_results": {"notes": ["The magnetic order is undecided, since the lowest states are too close to rank with confidence. DFT often gives a metal weak moments that the real one lacks, so this one's may not be real.", "Its states at the Fermi level have no value with spin–orbit coupling, since the ground state and the further runs with it and without it don't all have the same net moment, which may or may not be the coupling's doing."]}, "run_times": {"relaxation_and_ground_state": ["The learned potential PET-MAD, first guess at the structure, which DFT may not use (16 atoms): 14 s on 4 vCPUs (AMD EPYC).", "r²SCAN single point, 3 runs (16 atoms): from 22 s (32 k-points, spin-polarised) to 76 s (200 k-points, spin-polarised, light settings) on 4 vCPUs (Intel Xeon), summing to 2.0 min.", "r²SCAN single point, 82 runs: from 13 s (16 atoms, 243 k-points, spin-polarised, light settings) to 5.3 min (32 atoms, 432 k-points, spin-polarised) on 16 vCPUs (Intel Xeon), summing to 83 min.", "r²SCAN relaxation, 4 runs (16 atoms, spin-polarised): from 32 s (196 k-points, 5 steps) to 2.7 min (864 k-points, 4 steps) on 16 vCPUs (Intel Xeon), summing to 6.1 min.", "r²SCAN single point, 2 runs (spin-polarised): 6.2 min (16 atoms, 864 k-points) and 24 min (32 atoms, 432 k-points) on 16 vCPUs (Intel Xeon).", "r²SCAN single point with band energies (16 atoms, 864 k-points, bands at 111 k-points, spin-polarised): 73 s on 16 vCPUs (Intel Xeon).", "r²SCAN single point with density of states (16 atoms, 98 k-points, 784-point k-mesh for the density of states, spin-polarised): 32 s on 16 vCPUs (Intel Xeon).", "r²SCAN+SOC single point with density of states, 2 runs (16 atoms, 98 k-points, 784-point k-mesh for the density of states): 98 s to 2.3 min each on 16 vCPUs (Intel Xeon).", "r²SCAN+SOC single point with density of states (16 atoms, 98 k-points, 784-point k-mesh for the density of states): 39 min on 16 vCPUs (Intel Xeon).", "Together these used 44 vCPU-hours."]}}